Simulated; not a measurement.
{"reaction": "[Cu(H₂O)₆]²⁺ + C₂H₆O₇P₂²⁻ ⇌ [Cu(C₂H₆O₇P₂)(H₂O)₃] + 3 H₂O", "what": "Binding of C₂H₆O₇P₂²⁻, to give Cu(II) with 1 × 1-hydroxyethane-1,1-diphosphonate, at a net charge of 0", "ligand": {"name": "1-hydroxyethane-1,1-diphosphonate", "as_a_neutral_molecule": "C₂H₈O₇P₂", "SMILES_without_its_movable_protons,_and_with_its_donors_numbered": "[O-:1]P([O-:2])(=[O:3])C(C)([O-:7])P([O-:4])([O-:5])=[O:6]"}, "about": "An equilibrium in water at 25 °C and infinite dilution, of the sort that decides what wet etches, cleans and polishes dissolve and keep in solution. A complex here has one central atom, and is given in its lowest form found, with whatever number of bound waters that has. Ions and ligands are crossed to fill series, so many of these species would really precipitate, polymerise or react further, or form too slowly to be seen, and none of that is considered.", "series": ["Binding of C₂H₆O₇P₂²⁻, to give M(II) with 1 × 1-hydroxyethane-1,1-diphosphonate, at a net charge of 0", "Binding of L, with a charge of −2, to give Cu(II) with 1 × L, at a net charge of 0", "Binding of C₂H₆O₇P₂²⁻, to give Cu(II) with n × 1-hydroxyethane-1,1-diphosphonate, at a net charge of +2 − 2n"], "method": {"solvent": "There are two models of the water, both inside a continuum. The fuller one gives each solute 12 explicit outer waters, beyond any that are bound to its centre. The other has no outer waters. The continuum has no hydrogen bonds, and hydrates small or highly charged ions too weakly, so without outer waters a reaction that neutralises charge is often too favourable by many powers of ten.", "structures": "The learned potential OrbMol-v2, with a cheap continuum and corrections from DFT, searched the number of bound waters, the donors, the protons' places, the shape and the conformation. The lowest forms were then relaxed in B3LYP-D4 by PySCF, in C-PCM water with SMD's radii, with def2-SVP on H to F, def2-TZVP on heavier atoms (less the main groups' f functions), and diffuse functions on N, chalcogens and halogens. They were ranked by their free energy in ωB97M-V, the main method, less 8 kJ/mol for each bound water, which is our estimate of its gain from outer waters. The lowest was given outer waters, as were any close second and any likely form with one or two more bound waters, which may last only among outer ones. The lowest of those was then taken, by that method and the potential's vibrations, or by DFT's own where those were in doubt. It's used in every method. The model with no outer waters uses the form from which that cluster was begun, which needn't be its own lowest. Except under its clusters, a species is described below as it is with no outer waters.", "outer_waters": "The learned potential searched about 250 arrangements of the outer waters on that form, and B3LYP-D4 relaxed the whole of the likeliest cluster in which the solute keeps its protons and ligands. Its vibrations are from one-sided differences of DFT's forces, less the potential's estimate of their anharmonic error. A solute X has the chemical potential of X(H₂O)₁₂, less that of (H₂O)₁₂ at a twelfth of the liquid's concentration. One minimum so stands for the liquid's many arrangements. Bound waters may come off as it relaxes, which leaves more than 12 outer ones, and those further ones are subtracted at water's own chemical potential. The solute's conformation isn't searched again among the waters, so it may keep an inner hydrogen bond that they would really open. A free ligand, or an ion with only water's ligands, usually has the mean of two or three independent searches. Any CCSD(T) value with outer waters is ωB97M-V's, plus what CCSD(T) changes in the reaction without them, in which each proton is for this counted as H₃O⁺ less H₂O. There is none if a species has another form among the waters.", "free_energies": "All methods share the terms for nuclear motion: a rigid rotor with B3LYP-D4's unscaled harmonic vibrations, from differences of its forces, with Grimme's free-rotor entropy for modes under about 100 cm⁻¹. Small imaginary wavenumbers, which waters' nearly free turns often give, count as real. The terms include the spin's multiplicity and the symmetry number, which for a complex and its clusters is that of its donors on the nearest ideal polyhedron, halved if it's chiral and its ligand isn't. A linear complex has the whole molecule's, if that is larger. Other forms, conformers and orbital degeneracy aren't counted. Solutes are at 1 mol/L, and water is the pure liquid.", "open_forms": "Where one of the free ligand's lowest forms was closed by a hydrogen bond from an acidic OH, its open conformers were searched too, and the lowest was also given outer waters, unless it lay far higher.", "energies": "Final energies are single points by PySCF, in the def2-TZVPD basis with density fitting, in SMD's continuum of water at 25 °C, with SMD18's radii for Br and I and at least 2 Å for each metal. Elements past Kr have def2's scalar-relativistic core potentials, and there is no other relativity, no spin–orbit coupling and no counterpoise correction. The second continuum is C-PCM, with 1.2 times the van der Waals radii (1.32 Å for H, and at least 2.4 Å for metals) and no surface tensions. The values in a vacuum are on the same structures. There most ions with two or more negative charges don't bind their last electrons, which only the basis holds in. Open shells are unrestricted. Several fillings of the centre's open shell were tried where its levels lie close.", "water": "With outer waters, a water molecule's chemical potential is the step from (H₂O)₁₂ to (H₂O)₁₃, by the means of about 16 searches of each. Without them, it's that of one molecule in the continuum, at 55.34 mol/L.", "properties": "Charges, spins and Wiberg's bond orders are of ωB97M-V's orbitals in SMD, in intrinsic atomic orbitals that are built on the free atoms' Hartree–Fock orbitals. The frontier levels are that calculation's too, where the lowest empty one is often a diffuse state, and the dipole is about the centre of mass.", "tests": "Of 464 species that were searched again with twice the starts, 13 came out over 14 kJ/mol lower with outer waters, which is 2.5 powers of ten in a constant, and 13 as much higher. The largest fall was 25 kJ/mol. Of 925 searches of outer waters on ions that had several, 1 ended over 25 kJ/mol above their middle one, or the lower of two. Such a stray is left out, but wouldn't be noticed in a complex with a ligand, which nearly always has only one. In 189 reactions with no outer waters, ωB97M-V/def2-QZVPPD was 2.9 kJ/mol from the main method on average (4.2% of their free energies' mean size). In 189 reactions with no outer waters, ωB97M-V by Psi4 was 0.9 kJ/mol from the main method on average (1.3% of their free energies' mean size).", "runs": "The runs below include those on rival forms, whose warnings needn't apply to the forms that are used."}, "results": [{"model": "with 12 outer waters", "equation": "[Cu(H₂O)₆]²⁺ + C₂H₆O₇P₂²⁻ ⇌ [Cu(C₂H₆O₇P₂)(H₂O)₃] + 3 H₂O", "known_error": "Against 553 binding constants that were measured, or follow from measured constants, ωB97M-V's values with 12 outer waters were 2.5 powers of ten off on average (50% of their mean size), with a mean error of +1.8. The other methods' average misses were: PBE0-D3(BJ) 3.3, r²SCAN-D4 2.9, CCSD(T) 2.5 (on 131). Between like-charged cases that differ only in the ion or the ligand, the 2741 changes were off by 67% of their measured mean size, and 92% of the 1754 of a power of ten or more had the right sign. Within one oxidation state, the 2708 changes were off by 67% of their measured mean size, and 92% of the 1736 of a power of ten or more had the right sign. The check of ωB97M-V, whose marks were 2 powers of ten, 50% and 85%, was missed. For the 172 with a ligand that we class, like this one, as binding by two donors, the mean error was +2.3, with a standard deviation of 1.8. For the 77 with this case's charges, the mean error was +2.1, with a standard deviation of 2.1. For the 59 with this ion, the mean error was +2.8, with a standard deviation of 2.0. For the 5 with this ligand, the mean error was +2.5, with a standard deviation of 1.8.", "scatter": "Independent searches of one solute's outer waters scatter by about 6 kJ/mol, which here is a standard deviation of about 1.3 in the value.", "log₁₀ K of binding": {"ωB97M-V": 7.8, "PBE0-D3(BJ)": 10.7, "r²SCAN-D4": 8.8}, "agreement": "The 3 methods agree in sign, and span 2.9, or 37% of ωB97M-V's value. They share the structures and the model of the water, whose errors aren't in that spread."}, {"model": "with no outer waters", "equation": "[Cu(H₂O)₆]²⁺ + C₂H₆O₇P₂²⁻ ⇌ [Cu(C₂H₆O₇P₂)(H₂O)₃] + 3 H₂O", "known_error": "Against 553 binding constants that were measured, or follow from measured constants, ωB97M-V's values with no outer waters were 9.3 powers of ten off on average (185% of their mean size), with a mean error of +9.3. The other methods' average misses were: PBE0-D3(BJ) 10.0, r²SCAN-D4 10.1, LC-ωPBE-D3(BJ) 10.4, CCSD(T) 9.1 (on 188). Between like-charged cases that differ only in the ion or the ligand, the 2741 changes were off by 121% of their measured mean size, and 93% of the 1754 of a power of ten or more had the right sign. Within one oxidation state, the 2708 changes were off by 120% of their measured mean size, and 93% of the 1736 of a power of ten or more had the right sign. The check of ωB97M-V, whose marks were 2 powers of ten, 50% and 85%, was missed. For the 172 with a ligand that we class, like this one, as binding by two donors, the mean error was +9.8, with a standard deviation of 4.6. For the 77 with this case's charges, the mean error was +10.2, with a standard deviation of 3.4. For the 59 with this ion, the mean error was +9.6, with a standard deviation of 5.4. For the 5 with this ligand, the mean error was +17.5, with a standard deviation of 4.3.", "log₁₀ K of binding": {"ωB97M-V": 17.3, "PBE0-D3(BJ)": 18.9, "r²SCAN-D4": 18.2, "LC-ωPBE-D3(BJ)": 19.8}, "agreement": "The 4 methods agree in sign, and span 2.5, or 14% of ωB97M-V's value. They share the structures and the model of the water, whose errors aren't in that spread.", "in_another_continuum": {"ωB97M-V in C-PCM": 24.0}}], "free_energy's_parts_kJ_per_mol": {"ωB97M-V energy in a vacuum": -1554.0, "ωB97M-V SMD solvation": 1483.5, "B3LYP-D4 nuclear motion, with spin and symmetry": -28.0, "total with no outer waters": -98.5, "ωB97M-V change to the model with outer waters": 53.9, "total with 12 outer waters": -44.7}, "species": [{"species": "[Cu(H₂O)₆]²⁺", "spin": "doublet", "spins_tried": ["doublet"], "ωB97M-V_⟨S²⟩": 0.751, "coordination_number": 6, "shape": "octahedral", "bonds_to_the_centre": [{"donor": "H₂O", "B3LYP-D4_lengths_Å": [2.022, 2.025, 2.027, 2.028, 2.302, 2.309], "ωB97M-V_bond_orders": [0.18, 0.18, 0.18, 0.18, 0.07, 0.07]}], "ωB97M-V_charges_e": {"Cu": 1.49, "H₂O, on average": 0.09}, "ωB97M-V_spin_on_the_centre": 0.81, "most_positive_proton": {"on": "O", "ωB97M-V_charge_e": 0.442, "B3LYP-D4_bond_length_Å": 0.973}, "ωB97M-V_levels_eV": {"highest filled": -11.1, "lowest empty": -1.126}, "ωB97M-V_dipole_D": 3.8, "ωB97M-V_SMD_solvation_energy_kJ_per_mol": -919.8, "B3LYP-D4_zero_point_energy_kJ_per_mol": 385.2, "B3LYP-D4_symmetric_stretch_of_the_bonds_to_the_centre_cm⁻¹": 373, "symmetry_number": 24, "searched": {"relaxations by the learned potential": 264, "constitutions ranked by DFT": 8, "forms that DFT began to relax": 6}, "other_forms": [{"form": "[Cu(H₂O)₅]²⁺", "spin": "doublet", "shape": "square pyramidal", "donors": {"H₂O": 5}, "free_energy_above_it_with_no_outer_waters_kJ_per_mol": {"ωB97M-V": 5.5, "PBE0-D3(BJ)": 2.9, "r²SCAN-D4": 5.8, "LC-ωPBE-D3(BJ)": -0.2}}, {"form": "[Cu(H₂O)₄]²⁺", "spin": "doublet", "shape": "square planar", "donors": {"H₂O": 4}, "free_energy_above_it_with_no_outer_waters_kJ_per_mol": {"ωB97M-V": 33.1, "PBE0-D3(BJ)": 29.0, "r²SCAN-D4": 35.6, "LC-ωPBE-D3(BJ)": 23.6}}], "its_clusters_with_outer_waters": [{"hydrogen_bonds_given_to_the_outer_waters": 12, "hydrogen_bonds_taken_from_them": 5, "ωB97M-V_charge_on_them_e": 0.58, "B3LYP-D4_bonds_to_the_centre_Å": {"H₂O": [2.018, 2.023, 2.03, 2.035, 2.403, 2.435]}, "ωB97M-V_chemical_potential_less_that_with_no_outer_waters_kJ_per_mol": -25.5}, {"hydrogen_bonds_given_to_the_outer_waters": 12, "hydrogen_bonds_taken_from_them": 4, "ωB97M-V_charge_on_them_e": 0.6, "B3LYP-D4_bonds_to_the_centre_Å": {"H₂O": [1.963, 1.994, 2.066, 2.082, 2.33, 2.508]}, "ωB97M-V_chemical_potential_less_that_with_no_outer_waters_kJ_per_mol": -27.8}, {"hydrogen_bonds_given_to_the_outer_waters": 12, "hydrogen_bonds_taken_from_them": 4, "ωB97M-V_charge_on_them_e": 0.62, "B3LYP-D4_bonds_to_the_centre_Å": {"H₂O": [2.004, 2.019, 2.022, 2.033, 2.425, 2.428]}, "ωB97M-V_chemical_potential_less_that_with_no_outer_waters_kJ_per_mol": -25.9}]}, {"species": "C₂H₆O₇P₂²⁻", "spin": "singlet", "the_ligands'_movable_protons_are_on": {"phosphoryl O": 2, "alcohol O": 1}, "most_positive_proton": {"on": "O", "ωB97M-V_charge_e": 0.421, "B3LYP-D4_bond_length_Å": 0.972}, "ωB97M-V_most_negative_donor's_charge_e": -1.14, "ωB97M-V_levels_eV": {"highest filled": -9.209, "lowest empty": 0.97}, "ωB97M-V_dipole_D": 12.96, "ωB97M-V_SMD_solvation_energy_kJ_per_mol": -886.7, "B3LYP-D4_zero_point_energy_kJ_per_mol": 276.3, "symmetry_number": 1, "searched": {"relaxations by the learned potential": 528, "constitutions ranked by DFT": 3, "forms that DFT began to relax": 5}, "other_forms": [{"form": "C₂H₆O₇P₂²⁻", "spin": "singlet", "the_ligands'_movable_protons_are_on": {"phosphoryl O": 2, "alcohol O": 1}, "conformation": "closed by a hydrogen bond from an acidic OH to another of its oxygens", "free_energy_above_it_with_no_outer_waters_kJ_per_mol": {"ωB97M-V": -16.5, "PBE0-D3(BJ)": -21.4, "r²SCAN-D4": -20.1, "LC-ωPBE-D3(BJ)": -18.7}}], "forms_compared_with_outer_waters": {"about": "Each is from its own search, and as DFT left it. Their free energies are by ωB97M-V and the learned potential's vibrations, and are unsure by about 10 kJ/mol. ", "forms": [{"form": "C₂H₆O₇P₂²⁻", "spin": "singlet", "the_ligands'_movable_protons_are_on": {"phosphoryl O": 2, "alcohol O": 1}, "free_energy_kJ_per_mol": 0}, {"form": "C₂H₆O₇P₂²⁻", "spin": "singlet", "the_ligands'_movable_protons_are_on": {"phosphoryl O": 2, "alcohol O": 1}, "conformation": "closed by a hydrogen bond from an acidic OH to another of its oxygens", "free_energy_kJ_per_mol": 5}]}, "its_clusters_with_outer_waters": [{"hydrogen_bonds_given_to_the_outer_waters": 3, "hydrogen_bonds_taken_from_them": 12, "ωB97M-V_charge_on_them_e": -0.51, "ωB97M-V_chemical_potential_less_that_with_no_outer_waters_kJ_per_mol": -48.8}, {"hydrogen_bonds_given_to_the_outer_waters": 3, "hydrogen_bonds_taken_from_them": 10, "ωB97M-V_charge_on_them_e": -0.44, "ωB97M-V_chemical_potential_less_that_with_no_outer_waters_kJ_per_mol": -50.6}, {"hydrogen_bonds_given_to_the_outer_waters": 2, "hydrogen_bonds_taken_from_them": 11, "ωB97M-V_charge_on_them_e": -0.51, "ωB97M-V_chemical_potential_less_that_with_no_outer_waters_kJ_per_mol": -40.6}]}, {"species": "[Cu(C₂H₆O₇P₂)(H₂O)₃]", "spin": "doublet", "spins_tried": ["doublet"], "ωB97M-V_⟨S²⟩": 0.752, "coordination_number": 5, "shape": "square pyramidal", "opposite_each_other": ["H₂O and phosphoryl O of C₂H₆O₇P₂", "H₂O and phosphoryl O of C₂H₆O₇P₂"], "bonds_to_the_centre": [{"donor": "phosphoryl O of C₂H₆O₇P₂", "B3LYP-D4_lengths_Å": [1.948, 1.963], "ωB97M-V_bond_orders": [0.23, 0.23]}, {"donor": "H₂O", "B3LYP-D4_lengths_Å": [2.021, 2.025, 2.304], "ωB97M-V_bond_orders": [0.17, 0.17, 0.07]}], "ωB97M-V_charges_e": {"Cu": 1.45, "C₂H₆O₇P₂": -1.64, "H₂O, on average": 0.06}, "ωB97M-V_spin_on_the_centre": 0.77, "the_ligands'_movable_protons_are_on": {"phosphoryl O": 2, "alcohol O": 1}, "most_positive_proton": {"on": "O", "ωB97M-V_charge_e": 0.442, "B3LYP-D4_bond_length_Å": 0.972}, "ωB97M-V_levels_eV": {"highest filled": -9.721, "lowest empty": -0.806}, "ωB97M-V_dipole_D": 17.37, "ωB97M-V_SMD_solvation_energy_kJ_per_mol": -230.6, "B3LYP-D4_zero_point_energy_kJ_per_mol": 480.0, "symmetry_number": 1, "searched": {"relaxations by the learned potential": 924, "constitutions ranked by DFT": 96, "forms that DFT began to relax": 16}, "other_forms": [{"form": "[Cu(C₂H₆O₇P₂)(H₂O)₄]", "spin": "doublet", "shape": "octahedral", "donors": {"phosphoryl O of C₂H₆O₇P₂": 2, "H₂O": 4}, "the_ligands'_movable_protons_are_on": {"phosphoryl O": 2, "alcohol O": 1}, "free_energy_above_it_with_no_outer_waters_kJ_per_mol": {"ωB97M-V": 6.0, "PBE0-D3(BJ)": 8.7, "r²SCAN-D4": 5.4, "LC-ωPBE-D3(BJ)": 13.4}}, {"form": "[Cu(C₂H₆O₇P₂)(H₂O)₄]", "spin": "doublet", "shape": "square pyramidal", "donors": {"phosphoryl O of C₂H₆O₇P₂": 1, "H₂O": 4}, "the_ligands'_movable_protons_are_on": {"phosphoryl O": 2, "alcohol O": 1}, "free_energy_above_it_with_no_outer_waters_kJ_per_mol": {"ωB97M-V": 14.7, "PBE0-D3(BJ)": 11.1, "r²SCAN-D4": 8.0, "LC-ωPBE-D3(BJ)": 17.1}}], "B3LYP-D4_harmonic_wavenumbers_cm⁻¹": "42 55 83 89 94 110 120 146 149 159 168 177 183 202 208 214 218 228 238 267 281 300 315 327 336 349 364 379 401 415 435 452 483 487 500 506 536 551 616 632 637 672 773 791 835 866 936 986 1023 1054 1067 1102 1118 1141 1161 1215 1319 1383 1433 1445 1573 1578 1602 3047 3131 3155 3472 3522 3732 3735 3746 3756 3807 3807 3811", "B3LYP-D4_atoms_Å": "Cu 0.000 0.000 0.000; O 1.936 0.247 0.207; P 2.627 -0.314 1.445; O 4.167 0.048 1.232; O 2.410 -1.776 1.728; C 2.050 0.642 2.915; C 2.194 2.147 2.704; O 2.842 0.287 4.055; P 0.272 0.198 3.199; O -0.447 0.372 1.859; O -0.332 0.924 4.349; O 0.344 -1.366 3.571; H 3.244 2.400 2.498; H 1.578 2.487 1.862; H 1.875 2.679 3.612; O 0.301 0.121 -1.999; O 0.177 -2.295 0.113; O -1.982 0.070 -0.388; H 4.773 -0.356 1.878; H 2.745 -0.658 4.255; H 0.949 -1.853 2.964; H -0.259 -0.464 -2.537; H 1.218 -0.106 -2.228; H -0.541 -2.678 0.641; H 0.976 -2.369 0.679; H -2.294 -0.544 -1.075; H -2.502 -0.135 0.409", "its_clusters_with_outer_waters": [{"hydrogen_bonds_given_to_the_outer_waters": 7, "hydrogen_bonds_taken_from_them": 8, "ωB97M-V_charge_on_them_e": 0.12, "B3LYP-D4_bonds_to_the_centre_Å": {"phosphoryl O of C₂H₆O₇P₂": [1.958, 1.992], "H₂O": [1.99, 2.004, 2.347]}, "ωB97M-V_chemical_potential_less_that_with_no_outer_waters_kJ_per_mol": -46.3}], "the_first_cluster's_B3LYP-D4_atoms_Å": "Cu 0.000 0.000 0.000; O 1.944 -0.017 0.434; P 2.470 -0.742 1.670; O 4.031 -0.638 1.624; O 1.987 -2.177 1.808; C 1.882 0.188 3.165; C 2.254 1.667 3.065; O 2.463 -0.326 4.366; P 0.045 0.006 3.223; O -0.495 0.383 1.855; O -0.592 0.740 4.363; O -0.163 -1.569 3.500; H 3.343 1.774 2.958; H 1.767 2.141 2.204; H 1.938 2.187 3.981; O 0.473 -0.084 -1.932; O -0.352 -2.314 0.177; O -1.879 0.456 -0.526; H 4.561 -1.193 2.321; H 2.441 -1.309 4.410; H 0.457 -2.107 2.954; H -0.312 -0.366 -2.461; H 1.196 -0.757 -2.113; H -1.107 -2.458 0.793; H 0.446 -2.542 0.692; H -2.140 -0.029 -1.343; H -2.554 0.236 0.186; O 5.092 0.242 5.033; H 5.192 0.139 5.991; H 4.126 0.149 4.862; O 2.826 -3.642 -0.428; H 2.554 -3.202 0.408; H 2.191 -4.365 -0.546; O -3.154 1.518 3.547; H -3.762 1.351 4.283; H -2.265 1.274 3.892; O 2.489 -1.735 -2.422; H 3.157 -1.048 -2.205; H 2.593 -2.421 -1.720; O -2.384 -2.525 2.039; H -2.803 -3.361 2.294; H -1.776 -2.292 2.769; O -3.643 -0.142 1.362; H -3.307 -1.020 1.649; H -3.491 0.448 2.139; O 3.834 0.544 -1.523; H 3.194 0.448 -0.782; H 4.705 0.474 -1.106; O -1.013 -3.432 -2.219; H -1.646 -4.147 -2.053; H -0.726 -3.125 -1.323; O 5.328 -1.941 3.394; H 5.419 -1.216 4.060; H 4.628 -2.519 3.770; O 2.924 -3.097 4.219; H 2.547 -3.866 4.673; H 2.529 -3.078 3.319; O -1.816 -0.664 6.407; H -1.366 -0.185 5.673; H -1.830 -1.588 6.115; O -1.925 -0.973 -2.865; H -1.723 -1.937 -2.741; H -2.335 -0.877 -3.737"}], "run_times": ["a search by a learned potential (OrbMol-v2, with a cheap continuum), with single points by B3LYP-D4 in C-PCM water in PySCF, 2 runs (3 to 19 atoms): 18 to 197 s each on 8 vCPUs (AMD EPYC).", "relaxation of the likeliest forms by B3LYP-D4 in C-PCM water, in PySCF, 3 runs (17 to 19 atoms): 205 to 597 s each on 8 vCPUs (AMD EPYC).", "a search by a learned potential (OrbMol-v2, with a cheap continuum), with single points and forces by B3LYP-D4 in C-PCM water in PySCF (19 atoms): 230 s on 8 vCPUs (AMD EPYC).", "relaxation of the likeliest forms by B3LYP-D4 in C-PCM water, in PySCF (3 atoms): 17 s on 4 vCPUs (AMD EPYC).", "vibrations by B3LYP-D4 in C-PCM water, in PySCF (3 atoms): 5 s on 4 vCPUs (AMD EPYC).", "def2-TZVPD single points in PySCF, in four functionals in SMD water, and in ωB97M-V also in C-PCM and a vacuum, 10 runs (3 to 19 atoms): 11 to 517 s each on 4 vCPUs (AMD EPYC).", "vibrations by B3LYP-D4 in C-PCM water, in PySCF, 5 runs (13 to 19 atoms): 98 to 415 s each on 16 vCPUs (AMD EPYC, Intel Xeon).", "a search of outer waters by a learned potential (OrbMol-v2, with a cheap continuum), 11 runs (53 to 66 atoms): 618 to 1,699 s each on 32 vCPUs (AMD EPYC, Intel Xeon).", "relaxation with outer waters by B3LYP-D4 in C-PCM water, in PySCF, 9 runs (53 to 55 atoms): 677 to 1,436 s each on 16 vCPUs (AMD EPYC, Intel Xeon).", "vibrations with outer waters by B3LYP-D4 in C-PCM water, in PySCF, 21 runs (53 to 63 atoms): 1,742 to 4,264 s each on 32 vCPUs (AMD EPYC, Intel Xeon).", "def2-TZVPD single points in PySCF, in three functionals in SMD water, 3 runs (55 atoms): 1,244 to 1,498 s each on 16 vCPUs (AMD EPYC).", "a search by a learned potential (OrbMol-v2, with a cheap continuum), with single points by B3LYP-D4 in C-PCM water in PySCF, 2 runs (17 to 33 atoms): 123 to 1,436 s each on 16 vCPUs (AMD EPYC).", "a search by a learned potential (OrbMol-v2, with a cheap continuum), with single points and forces by B3LYP-D4 in C-PCM water in PySCF, 3 runs (17 to 33 atoms): 117 to 1,526 s each on 16 vCPUs (AMD EPYC, Intel Xeon).", "def2-TZVPD single points in PySCF, in three functionals in SMD water, 7 runs (53 to 63 atoms): 619 to 2,316 s each on 32 vCPUs (AMD EPYC, Intel Xeon).", "relaxation of the likeliest forms by B3LYP-D4 in C-PCM water, in PySCF, 3 runs (30 to 33 atoms): 538 to 1,887 s each on 16 vCPUs (Intel Xeon).", "def2-TZVPD single points in PySCF, in four functionals in SMD water, and in ωB97M-V also in C-PCM and a vacuum, 8 runs (24 to 33 atoms): 997 to 2,887 s each on 8 vCPUs (AMD EPYC, Intel Xeon).", "vibrations by B3LYP-D4 in C-PCM water, in PySCF, 3 runs (27 to 30 atoms): 1,287 to 2,435 s each on 32 vCPUs (AMD EPYC).", "relaxation with outer waters by B3LYP-D4 in C-PCM water, in PySCF, 2 runs (63 to 66 atoms): 1,514 to 2,588 s each on 32 vCPUs (AMD EPYC).", "def2-TZVPD single points in PySCF, in three functionals in SMD water (66 atoms): 2,139 s on 60 vCPUs (AMD EPYC)."]}